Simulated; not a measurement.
{"formula": "Gd5Ir2", "space_group": "C2/c", "property": "surface energy and work function", "of": {"face": "(0 0 1)", "termination": "half a plane of Gd, with Gd at 0.46 Å and GdIr at 1.22 Å beneath it as cut"}, "method": {"name": "r²SCAN on a slab", "program": "dft"}, "notes": ["The cut leaves half of one plane on each side, and a face that ends in a whole plane can have very different values.", "The cut breaks 20.7 Gd–Gd (3.49 to 3.71 Å) and 11.3 Gd–Ir (2.78 to 2.99 Å) bonds per nm², for the two new faces together.", "The values leave out spin–orbit coupling.", "The remaining notes are on the crystal's structure and ground state.", "r²SCAN can choose the wrong magnetic order in a metal."], "caution": "Some of these results are doubtful; see the notes after them.", "structure": {"cell": {"a": 16.251, "b": 6.543, "c": 7.175, "beta": 97.27}, "sites": [["Gd", "4e", 0, 0.0699, 0.25], ["Gd", "8f", 0.0931, 0.3896, 0.9184], ["Gd", "8f", 0.2167, 0.0703, 0.315], ["Ir", "8f", 0.1129, 0.2119, 0.575]], "relaxed_in": "r²SCAN", "starting_structure": "a calculated one from the Open Quantum Materials Database", "slab": {"atoms": 56, "thickness_A": 14.2, "surface_cell": {"a": 6.54, "b": 16.25, "gamma": 90.0}}}, "values": {"surface_energy_J_per_m2": null, "work_function_eV": null}, "ground_state": {"method": "r²SCAN", "program": "dft", "energy_above_hull_meV_per_atom": 0, "magnetic_order": "antiferromagnetic", "kind_of_order_is_decided_in_this_method": false}, "notes_on_the_results": {"notes": ["More than 3.5 Å below the face, neighbouring atoms move 0.5 Å against each other as the slab relaxes, so it may no longer be a piece of this crystal. So its figures are unreliable, and none is given as a value.", "The slab is bare and stoichiometric. A learned potential (PET-OMat, with Tb for Gd) chose its cut and starting positions, from which r²SCAN relaxed it.", "The remaining notes are on the crystal's structure and ground state.", "The magnetic order is undecided, since the lowest states are too close to rank with confidence."], "on_the_method": {"known_error": "None applies, since it gives no value."}}, "run_times": {"this_property": ["The learned potential PET-OMat, first guess at the structure, which DFT may not use (28 atoms): 9 s on 4 vCPUs (AMD EPYC).", "The learned potential PET-OMat, screening and relaxations of candidate slabs, 3 runs (at most 96 atoms): from 44 s (1 face) to 2.8 min (12 faces) on 16 vCPUs (Intel Xeon), summing to 4.5 min.", "r²SCAN relaxation in a fixed cell, 3 runs (spin-polarised, cell with vacuum): from 3.1 min (56 atoms, 18 k-points, 5 steps) to 8.3 min (28 atoms, 36 k-points, 5 steps) on 16 vCPUs, summing to 16 min.", "r²SCAN relaxation in a fixed cell (56 atoms, 18 k-points, spin-polarised, cell with vacuum, 16 steps): 44 min on 32 vCPUs (Intel Xeon).", "r²SCAN single point, 6 runs (spin-polarised): from 2.0 min (28 atoms, 360 k-points) to 11 min (56 atoms, 36 k-points, cell with vacuum) on 16 vCPUs, summing to 49 min.", "r²SCAN single point (56 atoms, 36 k-points, spin-polarised, cell with vacuum): 15 min on 32 vCPUs (Intel Xeon).", "Together these used 50 vCPU-hours.", "These runs were for 4 cuts of its faces together."]}}